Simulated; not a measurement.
{"formula": "ZrIrCu4", "space_group": "F-43m", "property": "Mössbauer parameters", "of": {"nucleus": "193Ir"}, "method": {"name": "r²SCAN", "program": "dft", "known_error": "In our tests its isomer shifts missed 7 measured ones by 0.12 mm/s on average, of a range of 2.5, but none was in an alloy."}, "notes": ["The parameters are for atoms at rest. They are calculated with harder PAW data than usual. Velocities are for the γ ray of 73 keV.", "The isomer shift is against Ir metal, from the density at the nucleus by a straight line that is fitted to the measured shifts of 7 sites. So few sites make the known error itself unsure, and five of them are complex ions, which we calculated in salts of our own choice.", "The values leave out spin–orbit coupling."], "structure": {"cell": {"a": 6.819}, "sites": [["Zr", "4a", 0, 0, 0], ["Ir", "4c", 0.25, 0.25, 0.25], ["Cu", "16e", 0.6244, 0.6244, 0.6244]], "relaxed_in": "r²SCAN", "starting_structure": "a calculated one from the Alexandria database"}, "values": {"sites": {"Ir": {"isomer_shift_mm_per_s": -0.25, "quadrupole_splitting_mm_per_s": 0}}}, "ground_state": {"method": "r²SCAN", "program": "dft", "energy_above_hull_meV_per_atom": 26, "magnetic_order": "none"}, "notes_on_the_results": {"notes": ["By Löwdin's projections, Ir's d orbitals hold 8.22 electrons. These counts move charge from anions to cations, so they compare only between sites with like neighbours, and to about 0.03 electron."]}, "run_times": {"this_property": ["r²SCAN single point with electric field gradients, 2 runs (6 atoms, 800 eV cutoff): 36 s (13×13×13 k-mesh) and 69 s (17×17×17 k-mesh) on 4 vCPUs (AMD EPYC).", "r²SCAN single point (6 atoms, 10×10×10 k-mesh): 11 s on 4 vCPUs (AMD EPYC).", "Together these used 7.7 vCPU-minutes."]}}